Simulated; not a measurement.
{"material": "amorphous SiO₂/largely crystalline HfO₂ with an oxide layer of 75% Yb and 25% Ta", "family": "dipole layers between amorphous silica and largely crystalline hafnia", "design": {"dopant": "Yb", "codopant": "Ta", "share": 25}, "added_cations_1e14_per_cm2": {"Ta": 1.81, "Yb": 5.44}, "method": "Learned potentials made this structure. NEP89 quenched the two films, and PET-MAD relaxed them, and then, with every mass set to 25 u, melted the middle of the stack at 5000 K, held it at 3200 K for 4.5 ps, cooled it to 1400 K in 9 ps and then to 100 K, and relaxed it. r²SCAN in VASP at 420 eV (PAW, Γ point, dipole correction) then relaxed it for up to 12 steps, towards 0.12 eV/Å. Atoms tagged 0 stayed where the potentials put them, and those tagged 2 moved as one body. A threshold shift is the vacuum step of a blank, which is the same stack with a layer of HfO₂, less this stack's. The learned potential is poor for open 4f shells, so it melted Lu in place of Yb, and only the DFT relaxation tells the two apart. There Yb is trivalent, with its 4f electrons held in the core, so their levels are left out of the gap. Our DFT code has no PAW file of Eu, Gd or Yb with 4f in the core, so VASP calculated these cells. The undoped ones are our DFT code's.", "check_against_measurements": "This method missed its check: for six elements, differences between mean shifts were 0.32 V off, where 0.25 was allowed and predicting no change gives 0.44. That supports a large change's direction, and not its size. The other quantities are unchecked. No measured shift was compared for Yb.", "limits": "There is no silicon channel, gate metal or fixed charge, and the layer was put at the interface by hand. The potentials have no explicit long-range electrostatics. PET-MAD's energies favour large dipoles more than r²SCAN's do, so it probably exaggerates differences between layers. The slab's free faces can set its gap. The melt's height is fixed by an assumed volume for each oxide, which the added thickness mostly repeats.", "note": "This is one small glass. Its step scatters from glass to glass by 0.6 to 1.2 V, depending on the layer, so only the mean of many is a prediction. A state's shares are of its weight inside VASP's PAW spheres, and another division would give other shares.", "zero_of_the_shifts": "The blank only adds HfO₂ to HfO₂, which should shift nothing, yet its vacuum step lies 0.26 ± 0.05 V from that of the stack with no layer, for an unknown cause. So the zero of these shifts is unsure by about that much, and those from the blank were mostly more negative than the measured ones.", "threshold_shift_of_all_cells_V": {"mean": 0.003, "standard_error": 0.075, "cells": 128, "mean_from_the_stack_with_no_layer": 0.268}, "r2SCAN": {"vacuum_step_hafnia_less_silica_eV": -1.269, "slab_gap_eV": 4.265, "highest_filled_state_shares": {"O": 0.9, "Si": 0.0, "Hf": 0.05, "Yb": 0.04, "Ta": 0.0}, "lowest_empty_state_shares": {"O": 0.15, "Si": 0.0, "Hf": 0.3, "Yb": 0.02, "Ta": 0.54}, "threshold_shift_V": 0.535, "largest_force_left_eV_per_angstrom": 0.102, "dopants": {"Ta": {"effective_coordination_number": 5.28, "oxygen_bond_angstrom": 1.954, "share_of_its_oxygens_on_Si": 0.0, "share_of_its_oxygens_on_Hf": 0.73}, "Yb": {"effective_coordination_number": 5.42, "oxygen_bond_angstrom": 2.203, "share_of_its_oxygens_on_Si": 0.15, "share_of_its_oxygens_on_Hf": 0.81}}, "Si_O_Si_bridges": 45, "oxygens_on_one_Si": 6, "O_O_bonds": 0}, "structure_from_the_learned_potentials": {"cell_angstrom": [10.5, 10.5, 30.0], "elements": "O O Si O O O O O O O Si O O O Si Si O O Si Si O O Si Si O O Si O Si Si O Si Si Si Si Si O Si Si O Si O Si O O O O O Si O O O O O O Si O O O O O O O Si O O Si O O O O O O Hf Hf Hf O O O Hf O O O O O Hf O O O Hf Hf Hf O O O Hf O O O O O Hf O O O O O O O Hf O O O O Hf O Hf O O Hf Hf O O O Hf O O O O O Hf O Hf Hf Hf Hf O Hf O O O Hf O Hf Yb O O Yb O O O Ta O O Yb Ta O O Yb Yb O Yb O O O O", "tags": "1010001011010010111101101000001110001111111110101111000010000010000101112211222121112211111212222121121221212212111112122111222222211112111222211111111111111111111111", "positions_angstrom": [[8.422, 8.851, 10.325], [10.096, 2.97, 6.41], [1.07, 9.699, 11.626], [10.276, 7.886, 8.534], [8.275, 9.634, 7.89], [0.673, 5.413, 7.652], [8.178, 4.728, 10.771], [6.567, 9.819, 5.745], [7.856, 2.506, 13.42], [0.895, 0.558, 12.485], [7.968, 6.648, 6.759], [5.976, 6.192, 13.441], [10.433, 0.871, 7.955], [6.603, 4.826, 8.752], [6.31, 7.282, 12.315], [10.237, 1.318, 6.4], [4.904, 3.06, 13.367], [10.109, 1.797, 14.692], [7.842, 1.57, 12.11], [2.34, 5.604, 10.93], [8.426, 7.992, 5.904], [3.71, 2.109, 11.364], [5.17, 2.646, 11.835], [3.906, 7.888, 8.31], [1.148, 6.316, 10.096], [9.047, 0.356, 5.776], [1.273, 0.52, 8.786], [5.052, 3.951, 6.93], [8.095, 9.594, 6.278], [8.754, 8.41, 8.842], [5.642, 4.011, 11.082], [3.793, 8.203, 11.249], [3.104, 2.688, 9.983], [2.573, 0.771, 6.246], [4.541, 2.48, 7.381], [5.128, 10.182, 6.411], [2.487, 8.941, 11.895], [0.946, 1.512, 13.786], [8.703, 9.056, 11.898], [7.732, 8.016, 12.676], [6.663, 5.042, 10.351], [5.113, 8.396, 12.17], [0.739, 4.354, 12.94], [2.742, 4.252, 10.151], [10.453, 4.027, 11.541], [2.347, 10.496, 7.682], [6.281, 1.496, 11.629], [4.578, 6.407, 8.161], [9.305, 3.627, 10.446], [0.458, 7.245, 15.934], [6.387, 6.547, 10.86], [8.751, 2.161, 10.876], [7.896, 7.128, 8.328], [5.435, 1.147, 7.092], [3.135, 2.264, 6.585], [9.962, 4.317, 7.373], [8.353, 0.054, 12.37], [4.354, 2.448, 8.987], [2.32, 7.533, 8.071], [6.473, 6.124, 6.402], [8.878, 5.3, 6.649], [1.109, 0.936, 5.565], [4.05, 8.677, 9.724], [0.96, 6.769, 8.546], [9.624, 3.639, 8.82], [4.681, 8.892, 7.296], [5.628, 5.337, 7.553], [1.802, 1.896, 9.481], [3.78, 10.468, 5.487], [10.301, 8.775, 12.083], [4.466, 0.732, 16.689], [0.986, 10.017, 10.026], [5.815, 5.604, 22.503], [7.07, 2.102, 24.084], [5.815, 4.516, 14.473], [5.89, 2.218, 20.419], [8.538, 5.606, 22.689], [5.815, 2.102, 22.502], [5.778, 0.353, 24.459], [0.47, 9.032, 20.266], [5.776, 7.358, 24.458], [4.813, 0.459, 20.758], [7.58, 0.628, 16.024], [4.955, 3.916, 20.858], [0.523, 3.854, 24.451], [9.654, 7.354, 22.977], [9.344, 8.948, 18.971], [9.706, 7.216, 20.827], [4.742, 5.542, 18.708], [8.264, 2.647, 15.426], [5.583, 9.117, 20.186], [7.072, 9.1, 24.084], [10.277, 1.994, 18.674], [3.29, 2.105, 22.698], [5.818, 9.099, 22.501], [9.652, 3.854, 22.976], [0.524, 0.353, 24.451], [4.108, 9.129, 18.896], [8.54, 9.103, 22.69], [2.505, 2.358, 19.456], [6.578, 10.428, 18.553], [4.402, 7.357, 22.989], [6.879, 7.623, 19.849], [8.219, 7.352, 24.507], [2.964, 3.854, 24.511], [4.586, 7.363, 20.83], [5.776, 3.856, 24.459], [10.173, 3.759, 20.736], [8.217, 3.854, 24.503], [1.814, 9.103, 24.084], [2.367, 4.961, 19.893], [0.522, 7.354, 24.451], [7.708, 4.63, 15.234], [2.046, 1.016, 14.849], [5.858, 5.73, 20.302], [2.004, 0.13, 17.401], [8.906, 3.541, 18.828], [0.566, 5.598, 22.495], [2.452, 5.662, 17.433], [1.816, 5.602, 24.083], [7.071, 5.604, 24.084], [7.539, 2.722, 17.546], [7.726, 2.51, 20.118], [1.882, 0.02, 20.096], [9.653, 0.355, 22.978], [3.287, 9.106, 22.698], [2.963, 0.355, 24.513], [3.288, 5.606, 22.697], [0.562, 2.102, 22.496], [8.219, 0.353, 24.506], [4.404, 0.355, 22.99], [9.98, 0.302, 20.927], [8.606, 7.0, 19.027], [0.756, 1.797, 20.395], [3.371, 0.601, 18.703], [4.404, 3.856, 22.987], [7.586, 5.165, 19.457], [3.294, 4.046, 18.386], [1.926, 5.38, 12.483], [0.564, 9.099, 22.496], [8.536, 2.103, 22.69], [1.816, 2.104, 24.083], [2.962, 7.354, 24.512], [0.635, 5.636, 20.428], [2.359, 6.125, 15.433], [3.578, 6.606, 11.084], [10.002, 5.494, 18.647], [8.46, 9.471, 17.144], [8.298, 7.314, 17.062], [10.28, 10.016, 16.284], [1.709, 7.397, 20.62], [1.315, 8.854, 16.602], [4.075, 4.749, 15.296], [2.867, 8.156, 15.814], [3.102, 7.124, 19.028], [6.198, 1.315, 17.196], [2.514, 2.957, 16.834], [9.706, 3.579, 16.667], [0.716, 1.731, 16.686], [3.742, 2.3, 15.246], [1.515, 2.974, 13.321], [9.473, 5.67, 16.002], [1.328, 8.288, 18.369], [0.18, 5.04, 14.281], [5.927, 2.664, 15.662], [4.938, 2.302, 18.595]]}, "structure_after_r2SCAN": {"cell_angstrom": [10.5, 10.5, 30.0], "elements": "O O Si O O O O O O O Si O O O Si Si O O Si Si O O Si Si O O Si O Si Si O Si Si Si Si Si O Si Si O Si O Si O O O O O Si O O O O O O Si O O O O O O O Si O O Si O O O O O O Hf Hf Hf O O O Hf O O O O O Hf O O O Hf Hf Hf O O O Hf O O O O O Hf O O O O O O O Hf O O O O Hf O Hf O O Hf Hf O O O Hf O O O O O Hf O Hf Hf Hf Hf O Hf O O O Hf O Hf Yb O O Yb O O O Ta O O Yb Ta O O Yb Yb O Yb O O O O", "tags": "1010001011010010111101101000001110001111111110101111000010000010000101112211222121112211111212222121121221212212111112122111222222211112111222211111111111111111111111", "positions_angstrom": [[8.42, 8.836, 10.328], [10.096, 2.97, 6.41], [1.137, 9.55, 11.545], [10.276, 7.886, 8.534], [8.275, 9.634, 7.89], [0.673, 5.413, 7.652], [8.158, 4.54, 10.807], [6.567, 9.819, 5.745], [8.008, 2.431, 13.384], [1.034, 0.406, 12.394], [7.968, 6.648, 6.759], [6.208, 5.93, 13.446], [10.433, 0.871, 7.955], [6.603, 4.826, 8.752], [6.402, 7.109, 12.366], [10.237, 1.318, 6.4], [5.119, 2.776, 13.346], [10.383, 1.523, 14.639], [7.979, 1.471, 12.074], [2.348, 5.544, 10.94], [8.426, 7.992, 5.904], [3.797, 1.972, 11.333], [5.272, 2.492, 11.774], [3.906, 7.888, 8.31], [1.188, 6.296, 10.091], [9.047, 0.356, 5.776], [1.273, 0.52, 8.786], [5.052, 3.951, 6.93], [8.095, 9.594, 6.278], [8.754, 8.41, 8.842], [5.636, 3.917, 11.073], [3.88, 8.063, 11.26], [3.125, 2.626, 10.016], [2.573, 0.771, 6.246], [4.541, 2.48, 7.381], [5.128, 10.182, 6.411], [2.541, 8.785, 11.837], [1.191, 1.357, 13.671], [8.757, 8.961, 11.898], [7.794, 7.917, 12.682], [6.673, 4.942, 10.358], [5.152, 8.184, 12.264], [0.797, 4.195, 12.865], [2.736, 4.172, 10.201], [10.528, 3.994, 11.446], [2.347, 10.496, 7.682], [6.445, 1.416, 11.502], [4.578, 6.407, 8.161], [9.352, 3.532, 10.43], [0.909, 6.795, 15.937], [6.454, 6.449, 10.879], [8.928, 2.023, 10.856], [7.896, 7.128, 8.328], [5.435, 1.147, 7.092], [3.135, 2.264, 6.585], [9.962, 4.317, 7.373], [8.448, -0.043, 12.413], [4.354, 2.448, 8.987], [2.32, 7.533, 8.071], [6.473, 6.124, 6.402], [8.878, 5.3, 6.649], [1.109, 0.936, 5.565], [4.144, 8.598, 9.754], [0.96, 6.769, 8.546], [9.624, 3.639, 8.82], [4.681, 8.892, 7.296], [5.628, 5.337, 7.553], [1.805, 1.862, 9.517], [3.78, 10.468, 5.487], [10.356, 8.647, 12.013], [4.856, 0.346, 16.615], [1.033, 9.93, 9.962], [6.31, 5.139, 22.412], [7.564, 1.637, 23.993], [6.222, 4.176, 14.4], [6.318, 1.758, 20.349], [9.033, 5.141, 22.598], [6.31, 1.637, 22.411], [6.272, -0.112, 24.368], [0.933, 8.589, 20.18], [6.271, 6.894, 24.367], [5.274, -0.006, 20.69], [8.056, 0.307, 15.988], [5.411, 3.46, 20.79], [1.018, 3.389, 24.359], [10.149, 6.889, 22.886], [9.811, 8.513, 18.9], [10.152, 6.776, 20.758], [5.188, 5.066, 18.664], [8.593, 2.348, 15.406], [6.013, 8.67, 20.099], [7.567, 8.636, 23.993], [10.671, 1.56, 18.6], [3.785, 1.64, 22.607], [6.313, 8.634, 22.409], [10.147, 3.389, 22.885], [1.018, -0.112, 24.36], [4.543, 8.697, 18.819], [9.034, 8.638, 22.599], [2.92, 1.904, 19.356], [7.014, 9.983, 18.43], [4.897, 6.892, 22.897], [7.302, 7.184, 19.784], [8.714, 6.887, 24.416], [3.459, 3.389, 24.419], [5.036, 6.911, 20.75], [6.271, 3.391, 24.368], [10.61, 3.309, 20.654], [8.712, 3.389, 24.411], [2.309, 8.638, 23.993], [2.769, 4.509, 19.795], [1.017, 6.889, 24.36], [7.993, 4.322, 15.338], [2.359, 0.878, 14.671], [6.303, 5.282, 20.237], [2.418, -0.244, 17.26], [9.299, 3.111, 18.774], [1.06, 5.133, 22.403], [2.938, 5.298, 17.383], [2.311, 5.137, 23.992], [7.566, 5.139, 23.992], [7.871, 2.386, 17.509], [8.148, 2.05, 20.043], [2.309, -0.418, 19.977], [10.148, -0.11, 22.887], [3.782, 8.642, 22.607], [3.458, -0.11, 24.422], [3.783, 5.141, 22.606], [1.057, 1.637, 22.405], [8.714, -0.112, 24.414], [4.898, -0.11, 22.898], [10.447, -0.158, 20.846], [9.031, 6.596, 19.0], [1.179, 1.353, 20.295], [3.774, 0.155, 18.596], [4.899, 3.391, 22.896], [8.044, 4.745, 19.43], [3.719, 3.619, 18.318], [1.943, 5.316, 12.502], [1.059, 8.634, 22.405], [9.03, 1.638, 22.599], [2.311, 1.638, 23.991], [3.457, 6.889, 24.42], [1.055, 5.189, 20.342], [2.84, 5.762, 15.4], [3.639, 6.477, 11.062], [10.415, 5.098, 18.566], [8.862, 9.095, 17.113], [8.682, 6.95, 17.053], [10.691, 9.607, 16.199], [2.134, 6.933, 20.53], [1.726, 8.46, 16.531], [4.53, 4.357, 15.32], [3.267, 7.798, 15.667], [3.551, 6.687, 18.974], [6.598, 0.929, 17.116], [2.874, 2.595, 16.773], [10.054, 3.184, 16.667], [1.072, 1.346, 16.598], [4.144, 1.948, 15.21], [1.626, 2.825, 13.123], [9.826, 5.307, 16.078], [1.822, 7.911, 18.306], [0.142, 4.69, 14.219], [6.329, 2.247, 15.568], [5.342, 1.861, 18.542]]}, "run_times": ["melt and quench of 2 cells with the learned potential PET-MAD, 64 runs (166 atoms): 2,061 to 5,567 s each on 4 vCPUs (AMD EPYC, Intel Xeon).", "r²SCAN relaxation in VASP, 128 runs (166 atoms): 935 to 7,889 s each on 16 vCPUs (AMD EPYC, Intel Xeon).", "HSE06 single point in VASP, 4 runs (166 atoms): 1,552 to 1,945 s each on 16 vCPUs (AMD EPYC)."]}